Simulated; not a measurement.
{"formula": "SrAcNpN4", "space_group": "I4mm", "property": "a calculation that gave no result", "of": {"calculation": "an absorption spectrum with spin–orbit coupling", "settings": {"gap": "HSE06", "wavelength": 589, "thickness": 500}}, "method": {"name": "an absorption spectrum with spin–orbit coupling, for the crystal as relaxed in r²SCAN", "program": "dft"}, "notes": ["The remaining notes are on the crystal's structure and ground state.", "The ground state's two gaps alone don't show whether spin–orbit coupling has inverted the bands.", "With spin–orbit coupling a gap in r²SCAN is usually too narrow, unless the bands are inverted, so it needn't be nearer the real one than the gap without."], "structure": {"cell": {"a": 4.246, "c": 13.014}, "sites": [["Sr", "2a", 0, 0, 0], ["Ac", "2a", 0, 0, 0.2921], ["Np", "2a", 0, 0, 0.6424], ["N", "2a", 0, 0, 0.4876], ["N", "2a", 0, 0, 0.8011], ["N", "4b", 0, 0.5, 0.1488]], "relaxed_in": "r²SCAN", "starting_structure": "a calculated one from the Alexandria database"}, "ground_state": {"method": "r²SCAN", "program": "dft", "energy_above_hull_meV_per_atom": 78, "magnetic_order": "none"}, "notes_on_the_results": {"notes": ["With spin–orbit coupling r²SCAN's bands have no gap, against 0.64 eV without it, and a metal's spectrum with the coupling hasn't been set up here.", "The remaining notes are on the crystal's structure and ground state.", "At its size, the gap in r²SCAN is typically 20 to 40% too narrow, by our tests, and can be under half the real one."]}, "run_times": {"this_calculation": ["r²SCAN single point (7 atoms, 72 k-points): 7 s on 4 vCPUs (AMD EPYC).", "r²SCAN+SOC single point with band energies (7 atoms, 147 k-points, with a search for the band edges over many further k-points): 42 s on 16 vCPUs (Intel Xeon).", "Together these used 12 vCPU-minutes."]}}